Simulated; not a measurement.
{"formula": "K2Na4Be2O5", "space_group": "P4_2/mnm", "property": "point defect", "of": {"defect": "N on O's site", "site": ["O", "8j", 0.2257, 0.2257, 0.3619]}, "method": {"name": "r²SCAN supercell at one k-point, searched from several starting structures in PBEsol, relaxed in VASP, given its energies by single points in our DFT code, corrected for its size, and set against HSE06's band edges", "program": "VASP 6.6.1 for the supercells' structures, with our DFT code for their energies, our DFT code for the band edges and the permittivity, and pydefect 0.10.1 for the correction", "known_error": "Twenty-four acceptors' levels were 0.26 eV from measured ones on average, and mostly too deep; formation energies were 0.5 eV off for Schottky and Frenkel pairs, nearly all in halides, and a like calculation of neutral oxygen vacancies was 0.8 eV off. All those tests but the oxygen vacancies' had VASP's energies for the supercells, and not our DFT code's. The cells weren't relaxed again in our DFT code, which would usually change the energies only slightly. A capture's relaxation and emission peak are more sensitive to that."}, "notes": ["N₂ and O₂ are taken as no richer than at 1000 K and 1 bar, and all else is at 0 K.", "The remaining notes are on the crystal's structure and ground state.", "The gap in r²SCAN is typically 20 to 30% too narrow, by our tests."], "caution": "Some of these results are doubtful; see the notes after them.", "structure": {"cell": {"a": 5.923, "c": 9.948}, "sites": [["K", "4f", 0.32, 0.32, 0], ["Na", "4d", 0, 0.5, 0.25], ["Na", "4e", 0, 0, 0.2256], ["Be", "4g", 0.1873, 0.8127, 0], ["O", "2a", 0, 0, 0], ["O", "8j", 0.2257, 0.2257, 0.3619]], "relaxed_in": "r²SCAN", "starting_structure": "a calculated one from the Materials Project"}, "values": {"host_band_gap_eV": 4.14, "stable_charges": [1, 0, -1], "transition_levels": [{"charges": "+1/0", "above_valence_band_eV": null, "below_conduction_band_eV": null}, {"charges": "0/-1", "above_valence_band_eV": 3.16, "below_conduction_band_eV": 0.98}], "formation_energy_with_fermi_level_at_valence_band_top_eV": {"+1": null, "0": 1.91, "-1": 5.07}, "formation_energy_with_fermi_level_in_mid_gap_eV": 1.91, "growth_for_these_energies": {"favours_the_defect": "most", "chemical_potentials_from_elements_at_0_K_eV": {"N": -1.03, "O": -4.31}, "in_equilibrium_with": ["elemental K", "N₂ gas at 1000 K and 1 bar", "solid Na₂BeO₂ from the Materials Project"]}, "unpaired_electrons": {"+1": null, "0": 1, "-1": 0}, "capture_of_a_carrier": {"charge_before": -1, "captures": "hole", "zero_phonon_line_eV": 3.16, "relaxation_energy_eV": 0.86, "mean_phonon_energy_meV": 73, "huang_rhys_factor": 11.7, "classical_barrier_to_nonradiative_capture_eV": 1.54, "emission_peak_if_radiative_eV": 2.3, "emission_width_at_300_K_eV": 0.63}}, "ground_state": {"method": "r²SCAN", "program": "our DFT code", "energy_above_hull_meV_per_atom": 0, "magnetic_order": "none"}, "notes_on_the_results": {"notes": ["Charges from +1 to −1 were calculated, in a supercell of 104 atoms whose images lie 11.8 Å apart. There, at one mean-value k-point, away from Γ, VASP relaxed ten defect structures with PBEsol, and then, with r²SCAN, the best at each charge that the defect held. A relaxation stops, often at its first step in the second functional, once it is predicted to gain under 4 meV more in the first or 8 meV in the second, and that gain is counted. One that runs out of steps may have up to 50 meV left. The size correction (after Kumagai and Oba) uses a static permittivity of 6.4 to 7.3 by axis. Of two sites it is on the one that is lowest at a charge of −1, by 0.08 eV in PBEsol. Its other charges were started only there, and on another site its levels may differ.", "Aligned by the mean electrostatic potential, HSE06's valence-band top lies 0.80 eV below r²SCAN's, and its conduction-band bottom 0.18 eV above r²SCAN's, whose gap is 3.17 eV with the supercell's settings. Unless it is said below, a deep level stays put while those edges move, so its depth changes by that edge's shift.", "The formation energies and levels are from single points in our DFT code with r²SCAN, at the same k-point, on the structures that VASP relaxed: the perfect cell's and the defect's at charges of +1, 0 and −1. The elements' energies are our DFT code's too, as the chemical potentials are. The structures, the spins, the orbitals that decide which states count and the relaxation that follows a capture are VASP's. So are r²SCAN's own gap and band edges above, and the energy by which the perfect crystal traps a carrier, which therefore compares only roughly with the energies here.", "At a charge of −1, it has 1 Be at 1.60 Å and 4 Na at 2.34 to 2.41 Å, where O had 1 Be at 1.55 Å and 4 Na at 2.33 to 2.46 Å. At a charge of 0, with one unpaired electron and 79% of the atoms' spin on one N, it has 1 Be at 1.62 Å and 4 Na at 2.42 to 2.47 Å, where O had 1 Be at 1.55 Å and 4 Na at 2.33 to 2.46 Å. At a charge of +1, it has 1 Be at 1.56 Å, 1 O at 1.78 Å and 1 Na at 2.29 Å, where O had 1 Be at 1.55 Å and 4 Na at 2.33 to 2.46 Å (of which 3 Na are now 2.58 to 3.09 Å away), and lies 0.7 Å off the site.", "At a charge of −1 the defect can capture a hole from the valence-band top, which frees 3.16 eV. The atoms then move, by 1.5 amu^½ Å in mass-weighted distance, and give 0.86 eV to phonons, so the emission peaks at 2.30 eV. Of that relaxation, 0.42 eV is the correction for the cell's size, mostly for the ions' polarisation beyond it. The motion and its forces are only those within the cell. By the forces that set off that motion, the phonons' mean energy is 73 meV, and so the Huang–Rhys factor is 12. That makes the band 0.59 eV wide at half its height in the cold, and 0.63 eV at 300 K. The two states' parabolas cross 1.5 eV up, which is the classical barrier to capture without light. Any error in HSE06's gap passes into these energies. Stiff modes rule the phonons' mean energy, so the Huang–Rhys factor is a lower bound. The hole is taken from its band's edge, though by this method it first traps itself in this crystal, by 0.70 eV, which would lower the zero-phonon line by as much. In our tests in GaN, this method's emission peaks were 0.15 to 0.9 eV too low.", "The level (+1/0) lies inside r²SCAN's own valence band, and would leave the gap if it moved with that edge to HSE06's. By this method, the last hole at a charge of +1 is bound hardly more deeply, if at all, than one that traps itself in the perfect crystal, which gains 0.70 eV with its self-interaction avoided. So it may belong or pass to the host, and that charge may not be stable. Only the nearest neighbours are listed, so longer bonds may be left out. HSE06 often makes so wide a gap too narrow, by a few tenths of an eV or, in the widest, by over 2 eV, so levels may lie further from one edge or both than is given, and one just inside the true gap may be missed. The edges' error also passes into the formation energies of charged states, and of those with a shallow or localised carrier.", "With two or more holes, this defect may have a lower structure than the search found, since the atoms around it can then bond or move in more ways than were tried. So the values that this is likeliest to change aren't given, and the others are for the structures that were found."]}, "run_times": {"this_property": ["Our DFT code, r²SCAN single point (26 atoms, 36 k-points): 16 s on 4 vCPUs (Intel Xeon).", "Our DFT code, HSE06 single point with band energies (26 atoms, 18 k-points, bands at 1 k-point): 33 s on 16 vCPUs (AMD EPYC).", "Our DFT code, r²SCAN single point with band energies (26 atoms, 75 k-points, bands at 4 k-points): 12 s on 4 vCPUs (Intel Xeon).", "Our DFT code, r²SCAN DFPT Γ-point phonons, permittivity and Born charges with their ground state (26 atoms, 36 k-points, further k-points of its own for the field's response): 37 s on 16 vCPUs (AMD EPYC).", "pydefect, finite-size charge corrections, 10 runs: 2 to 3 s each on 4 vCPUs (AMD EPYC), summing to 25 s.", "Our DFT code, r²SCAN single point, 4 runs (104 atoms, 1 k-point): from 37 s to 80 s (spin-polarised) on 4 vCPUs (Intel Xeon), summing to 3.3 min.", "Its runs, timed or not, include those on the perfect crystal, and any on an element, but not those behind its hull of competing phases."]}}